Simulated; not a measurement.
{"formula": "KCo2ScCl8", "space_group": "C2/m", "property": "refractive index and optical absorption", "method": {"name": "r²SCAN+U+rVV10 by independent particles, moved to HSE06's gap, without excitons, local fields, phonons or spin–orbit coupling", "program": "dft", "known_error": "We have no test on magnets, and in our tests on 54 other crystals with direct gaps over 1.2 eV, it missed the refractive index measured below the gap by 3% on average."}, "notes": ["In a magnet one shift for all transitions is crude, and those within an ion's own shell, which colour many such crystals, are missing.", "The onsets share the error of HSE06's gap. In our tests on 44 magnetic insulators of 3d metals, HSE06 missed the measured gap, mostly an edge of absorption, by 0.7 eV on average, and was usually too wide.", "The remaining notes are on the crystal's structure and ground state.", "In our tests on five chlorides and bromides, the gap in r²SCAN with a U was up to 1.5 eV too narrow.", "r²SCAN+U+rVV10 can choose the wrong magnetic order, or give one to a crystal that really has none."], "structure": {"cell": {"a": 10.017, "b": 7.112, "c": 8.871, "beta": 97.28}, "sites": [["K", "2a", 0, 0, 0], ["Co", "4i", 0.3872, 0, 0.7198], ["Sc", "2c", 0, 0, 0.5], ["Cl", "4i", 0.2452, 0, 0.4947], ["Cl", "4i", 0.3104, 0, 0.9417], ["Cl", "8j", 0.0274, 0.243, 0.7056]], "relaxed_in": "r²SCAN+U+rVV10 (U = 2.3 eV on Co)", "starting_structure": "a calculated one from the Alexandria database"}, "values": {"refractive_index_at_long_wavelengths": 1.75, "electronic_permittivity": 3.07, "refractive_index_at_589_nm": 1.79, "refractive_index_at_589_nm_by_polarisation": {"along b": 1.77, "at 28° from a": 1.78, "at 21° from c": 1.81}, "birefringence_at_long_wavelengths": 0.034, "birefringence_at_589_nm": 0.038, "abbe_number": 29, "onset_of_direct_absorption_at_1_per_μm_eV": 4.3, "onset_above_band_gap_eV": 0.17, "onset_of_direct_absorption_at_10_per_μm_eV": 4.74, "direct_absorption_at_589_nm_per_μm": 0, "efficiency_of_an_ideal_solar_cell_0.5_μm_thick_by_direct_absorption_percent": 0.0}, "ground_state": {"method": "r²SCAN+U+rVV10", "program": "dft", "energy_above_hull_meV_per_atom": 77, "magnetic_order": "antiferromagnetic"}, "notes_on_the_results": {"notes": ["Every transition is moved up by 1.10 eV, which makes the least direct gap 4.16 eV, as in HSE06. The band gap in HSE06 is 4.13 eV, and without phonons nothing is absorbed between the two.", "The transition across r²SCAN+U+rVV10's least direct gap is forbidden or nearly so: its Kane energy 2|p|²/m is under 0.01 eV. No transition at that point up to 3.0 eV higher has a mean Kane energy of 1 eV.", "The polarisations' onsets lie close together: their spread, from where one reaches 1 per μm to where all do, is 0.03 eV.", "Up to 11 eV, the mean ε₂, smoothed by 0.1 eV, has peaks of 2.3 at 6.4 eV and 2.3 at 7.9 eV."]}, "run_times": {"this_property": ["HSE06 single point with band energies (24 atoms, 12 k-points, bands at 7 k-points, spin-polarised): 1.9 min on 32 vCPUs (Intel Xeon).", "r²SCAN+U+rVV10 single point with independent-particle optics (24 atoms, 72 k-points, 253 bands, k·p interpolation between the k-points, spin-polarised): 4.0 min on 16 vCPUs (Intel Xeon).", "r²SCAN+U+rVV10 single point with independent-particle optics (24 atoms, 72 k-points, 1 k-point for the optics, 79 empty bands, spin-polarised): 1.7 min on 16 vCPUs (Intel Xeon).", "Together these used 2.5 vCPU-hours."]}}